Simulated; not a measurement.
{"material": "amorphous La₀.₆Al₀.₄O₁.₅ on GaAs", "family": "amorphous insulators on silicon, germanium and other cubic channels", "design": {"channel": "GaAs", "host": "La", "guest": "Al", "share": 0.4, "nitrogen": 0}, "what": "one periodic stack of amorphous La₀.₆Al₀.₄O₁.₅ and GaAs(001), with two interfaces", "formula": "Al20Ga48La30As40O87", "method": "A stack is periodic, with two abrupt interfaces on GaAs(001), and has no native oxide, interlayer, hydrogen or fixed charge. Both of the channel's faces end in Ga. The insulator has just enough extra anions to take the electrons of the faces' cut bonds. The insulator was melted and quenched between the faces by the learned potential PET-MAD, with every mass set to 25 u, under restraints that keep the channel whole, its back bonds free of anions, the anions apart and the film unpolarised. Then r²SCAN relaxed it for up to about eight steps at one k-point, with the channel's inner planes held, and lined up the two sides by the potentials at their atoms. The insulator's edges are medians over 6 cells of the glass alone, which PET-MAD quenched and r²SCAN relaxed. They are from PBE0 with 1/ε∞ of exact exchange, in one snapshot of PET-MAD's zero-point and 300 K vibrations. The channel's edges are HSE06's at r²SCAN's lattice, with the valence edge raised as spin–orbit coupling raises r²SCAN's. The code is our DFT code, but for the channel's lattice and spin–orbit shift and the glass's ε∞, which are VASP's.", "check_against_measurements": {"summary": "This method failed its check, against internal photoemission from one group on 12 channels and photoemission from seven groups on silicon. Between channels, a change in the insulator's conduction edge over the channel's valence edge was 0.68 eV off (root mean square), where 0.5 was allowed and predicting no change gives 0.70. A change of insulator was 0.69 eV off for electrons, against 0.64, and 0.87 for holes, against 0.92. Without silica, both were about twice as far off as predicting no change. Against internal photoemission, the conduction edges of insulators other than silica lay 0.5 eV too low on silicon, on average, and 0.5 eV too high on germanium. Barriers for holes were 0.7 eV too high on average, and Al₂O₃'s and HfO₂'s on silicon 0.9 to 2.3 eV too high. Nine of the alloy channels weren't compared, SiGe among them. The channel's gap, which the barrier for electrons subtracts, is unchecked, as are the density, the permittivity and the bonds.", "properties": {}}, "caveats": ["The potential feels no long-range field, and it sets where the ions near the interface end up, and so the interface's dipole. Melting eight pairs again in r²SCAN moved their mean barriers by up to 0.7 eV, and the standard errors leave that out.", "A stack has a gap if r²SCAN gives it over 0.3 eV at its one k-point. The others are averaged in, and the mean is unsound if they are the majority.", "By our own rule, a cell is partly crystallised if its cations' strongest Bragg peak is over half a perfect crystal's. Glassy ones have 0.15 to 0.4 of it, and some lie between.", "The hybrid's gaps of these glasses can miss those of real films by about 2 eV either way. Silica's is 9.9 eV against a measured 8.9 (Afanas'ev and Stesmans, 2000)."], "against_photoemission": "This very pair wasn't compared. In the check's AlLaO₃ on GaAs, the insulator's conduction edge over the channel's valence edge is 0.48 eV above one group's measured value, and the barrier for holes is 0.13 eV below what follows from that group's gap of the insulator. This design may miss by another amount.", "this_stack": {"electron_barrier_ev": 2.067, "hole_barrier_ev": 2.667, "r2scan_gap_at_one_k_point_ev": 1.838}, "mean_of_all_stacks": {"electron_barrier_ev": 2.016, "hole_barrier_ev": 2.72, "percent_with_a_gap": 100.0}, "partly_crystallised": false, "strongest_bragg_peak_of_the_cations": 0.228, "mean_atom_of_the_channel_faces": {"bonds_to_insulator_anions": 1.938, "bonds_to_insulator_cations": 0.062, "bonds_along_the_face": 0.0, "share_with_under_four_bonds": 0.062}, "largest_force_left_ev_angstrom": 0.142, "quench_ps": 14.1, "structure_from_learned_potential": {"lattice_angstrom": [[11.336, 0.0, 0.0], [0.0, 11.336, 0.0], [0.0, 0.0, 32.012]], "sites_fractional": [["Ga", 0.0006, 0.005, 0.4459], ["Ga", 0.2958, 0.2888, 0.4297], ["Ga", 0.9901, 0.4969, 0.4441], ["Ga", 0.282, 0.7853, 0.4476], ["Ga", 0.5103, 0.9909, 0.443], ["Ga", 0.7647, 0.2882, 0.4374], ["Ga", 0.5018, 0.4884, 0.4393], ["Ga", 0.7829, 0.795, 0.4496], ["As", 0.1266, 0.3822, 0.4], ["As", 0.3881, 0.1227, 0.3987], ["As", 0.1306, 0.8796, 0.4018], ["As", 0.3789, 0.6335, 0.4029], ["As", 0.6299, 0.3853, 0.3913], ["As", 0.876, 0.1307, 0.4008], ["As", 0.639, 0.8773, 0.3984], ["As", 0.8786, 0.6383, 0.402], ["Ga", 0.001, 0.2495, 0.3548], ["Ga", 0.2501, 0.001, 0.3547], ["Ga", 0.0064, 0.7544, 0.3555], ["Ga", 0.2545, 0.509, 0.3551], ["Ga", 0.5058, 0.2521, 0.3521], ["Ga", 0.7553, 0.0068, 0.3541], ["Ga", 0.5054, 0.7516, 0.3553], ["Ga", 0.7584, 0.5133, 0.3529], ["As", 0.125, 0.125, 0.3099], ["As", 0.375, 0.375, 0.3099], ["As", 0.125, 0.625, 0.3099], ["As", 0.375, 0.875, 0.3099], ["As", 0.625, 0.125, 0.3099], ["As", 0.875, 0.375, 0.3099], ["As", 0.625, 0.625, 0.3099], ["As", 0.875, 0.875, 0.3099], ["Ga", 0.0, 0.0, 0.2656], ["Ga", 0.25, 0.25, 0.2656], ["Ga", 0.0, 0.5, 0.2656], ["Ga", 0.25, 0.75, 0.2656], ["Ga", 0.5, 0.0, 0.2656], ["Ga", 0.75, 0.25, 0.2656], ["Ga", 0.5, 0.5, 0.2656], ["Ga", 0.75, 0.75, 0.2656], ["As", 0.125, 0.375, 0.2213], ["As", 0.375, 0.125, 0.2213], ["As", 0.125, 0.875, 0.2213], ["As", 0.375, 0.625, 0.2213], ["As", 0.625, 0.375, 0.2213], ["As", 0.875, 0.125, 0.2213], ["As", 0.625, 0.875, 0.2213], ["As", 0.875, 0.625, 0.2213], ["Ga", 0.0, 0.25, 0.1771], ["Ga", 0.25, 0.0, 0.1771], ["Ga", 0.0, 0.75, 0.1771], ["Ga", 0.25, 0.5, 0.1771], ["Ga", 0.5, 0.25, 0.1771], ["Ga", 0.75, 0.0, 0.1771], ["Ga", 0.5, 0.75, 0.1771], ["Ga", 0.75, 0.5, 0.1771], ["As", 0.125, 0.125, 0.1328], ["As", 0.375, 0.375, 0.1328], ["As", 0.125, 0.625, 0.1328], ["As", 0.375, 0.875, 0.1328], ["As", 0.625, 0.125, 0.1328], ["As", 0.875, 0.375, 0.1328], ["As", 0.625, 0.625, 0.1328], ["As", 0.875, 0.875, 0.1328], ["Ga", 0.9966, 0.0027, 0.0883], ["Ga", 0.2503, 0.2514, 0.087], ["Ga", 0.0001, 0.5018, 0.0891], ["Ga", 0.2497, 0.751, 0.0887], ["Ga", 0.4965, 0.0033, 0.0874], ["Ga", 0.7504, 0.2479, 0.0884], ["Ga", 0.4994, 0.4976, 0.0884], ["Ga", 0.7487, 0.7519, 0.0892], ["As", 0.1271, 0.3836, 0.0435], ["As", 0.3724, 0.1276, 0.0399], ["As", 0.1265, 0.8822, 0.0448], ["As", 0.3723, 0.622, 0.0446], ["As", 0.6232, 0.37, 0.0441], ["As", 0.8741, 0.1253, 0.0419], ["As", 0.6309, 0.8809, 0.0442], ["As", 0.8708, 0.6254, 0.0447], ["Ga", 0.985, 0.2738, 0.0021], ["Ga", 0.2629, 0.9832, 0.996], ["Ga", 0.0142, 0.742, 0.0056], ["Ga", 0.2285, 0.5284, 0.9972], ["Ga", 0.5217, 0.2314, 0.9966], ["Ga", 0.7311, 0.0215, 0.9961], ["Ga", 0.4887, 0.7643, 0.0064], ["Ga", 0.7681, 0.4735, 0.0027], ["O", 0.6567, 0.4646, 0.5681], ["La", 0.3424, 0.8199, 0.6408], ["O", 0.2853, 0.4864, 0.9461], ["O", 0.115, 0.878, 0.7617], ["O", 0.4278, 0.6433, 0.8748], ["O", 0.4752, 0.954, 0.8856], ["O", 0.9401, 0.0309, 0.7156], ["Al", 0.2006, 0.5074, 0.657], ["O", 0.3958, 0.1809, 0.8015], ["Al", 0.7099, 0.2124, 0.6851], ["O", 0.8015, 0.1275, 0.6532], ["O", 0.2127, 0.3656, 0.6328], ["O", 0.9668, 0.2101, 0.5931], ["O", 0.8935, 0.4074, 0.5533], ["O", 0.108, 0.6261, 0.9778], ["La", 0.3253, 0.8336, 0.7577], ["O", 0.8745, 0.3714, 0.9774], ["O", 0.6045, 0.0172, 0.4897], ["O", 0.951, 0.5778, 0.8974], ["O", 0.4148, 0.9701, 0.7098], ["La", 0.7856, 0.304, 0.5989], ["O", 0.0697, 0.2175, 0.9581], ["O", 0.3159, 0.6169, 0.7764], ["Al", 0.08, 0.9168, 0.707], ["O", 0.0945, 0.0897, 0.4816], ["O", 0.6343, 0.1922, 0.5599], ["La", 0.2534, 0.5488, 0.8429], ["O", 0.1324, 0.4173, 0.7992], ["O", 0.9225, 0.5295, 0.7671], ["O", 0.6648, 0.2585, 0.4815], ["O", 0.7493, 0.9131, 0.5622], ["O", 0.5044, 0.8942, 0.7826], ["O", 0.1979, 0.8521, 0.5874], ["O", 0.8729, 0.352, 0.8237], ["O", 0.0636, 0.5512, 0.6757], ["Al", 0.9827, 0.395, 0.7869], ["O", 0.3686, 0.388, 0.8679], ["La", 0.8998, 0.6664, 0.652], ["Al", 0.8136, 0.2099, 0.8325], ["O", 0.9786, 0.7844, 0.7027], ["Al", 0.4036, 0.5696, 0.7336], ["O", 0.218, 0.7704, 0.5003], ["O", 0.3436, 0.2155, 0.7085], ["O", 0.7141, 0.7347, 0.4958], ["La", 0.515, 0.3549, 0.5272], ["Al", 0.6866, 0.1331, 0.512], ["O", 0.7576, 0.2215, 0.7367], ["O", 0.9087, 0.8675, 0.7996], ["La", 0.1331, 0.6449, 0.5459], ["O", 0.255, 0.6137, 0.6185], ["La", 0.8282, 0.408, 0.9037], ["O", 0.7669, 0.9544, 0.945], ["Al", 0.1459, 0.7961, 0.8498], ["O", 0.2898, 0.8403, 0.8372], ["La", 0.6471, 0.0696, 0.8965], ["O", 0.476, 0.6579, 0.5663], ["Al", 0.8966, 0.155, 0.746], ["O", 0.9936, 0.2756, 0.75], ["La", 0.0071, 0.2474, 0.5246], ["O", 0.6588, 0.193, 0.8258], ["La", 0.0911, 0.6526, 0.7412], ["O", 0.0728, 0.9312, 0.8549], ["O", 0.0189, 0.5639, 0.4951], ["O", 0.6897, 0.6773, 0.7831], ["O", 0.2083, 0.8177, 0.6915], ["O", 0.7137, 0.9693, 0.7513], ["O", 0.4598, 0.2972, 0.9496], ["Al", 0.0457, 0.8731, 0.5963], ["O", 0.7116, 0.5299, 0.9525], ["La", 0.646, 0.7893, 0.7222], ["Al", 0.8711, 0.9932, 0.667], ["O", 0.7009, 0.3611, 0.6686], ["O", 0.6362, 0.4142, 0.8767], ["O", 0.417, 0.9813, 0.5521], ["La", 0.7511, 0.7406, 0.9418], ["La", 0.788, 0.539, 0.5131], ["O", 0.7057, 0.9427, 0.8435], ["La", 0.4611, 0.3532, 0.6719], ["O", 0.5337, 0.7159, 0.9533], ["O", 0.7792, 0.8719, 0.6556], ["La", 0.5034, 0.5025, 0.9238], ["O", 0.3938, 0.3726, 0.4625], ["Al", 0.7891, 0.963, 0.7986], ["O", 0.4905, 0.5245, 0.6287], ["Al", 0.7031, 0.8422, 0.6089], ["La", 0.5193, 0.3471, 0.8236], ["La", 0.2609, 0.2855, 0.9312], ["O", 0.9631, 0.7786, 0.9513], ["O", 0.5533, 0.8752, 0.6151], ["O", 0.1669, 0.7159, 0.8969], ["La", 0.5443, 0.0852, 0.7554], ["O", 0.5654, 0.1627, 0.6807], ["La", 0.113, 0.1552, 0.6322], ["Al", 0.0398, 0.963, 0.8002], ["O", 0.3041, 0.5003, 0.6984], ["Al", 0.2832, 0.3249, 0.5854], ["O", 0.2204, 0.999, 0.9409], ["O", 0.0086, 0.9581, 0.5529], ["O", 0.4005, 0.8885, 0.468], ["Al", 0.3159, 0.0723, 0.6898], ["O", 0.1703, 0.1743, 0.8814], ["O", 0.1984, 0.2137, 0.5621], ["O", 0.8425, 0.1821, 0.8858], ["Al", 0.048, 0.6637, 0.927], ["O", 0.5888, 0.5069, 0.4864], ["O", 0.6264, 0.1274, 0.9731], ["La", 0.2304, 0.9771, 0.5273], ["O", 0.0107, 0.9573, 0.6419], ["O", 0.5127, 0.4573, 0.7448], ["O", 0.454, 0.7057, 0.713], ["Al", 0.5989, 0.5867, 0.5952], ["Al", 0.3786, 0.5601, 0.5921], ["O", 0.3716, 0.8643, 0.9882], ["O", 0.3154, 0.4572, 0.5572], ["O", 0.1654, 0.059, 0.7026], ["La", 0.2975, 0.0528, 0.8481], ["La", 0.2059, 0.2408, 0.7624], ["O", 0.4268, 0.2803, 0.5989], ["La", 0.0251, 0.066, 0.9136], ["O", 0.0868, 0.6843, 0.8184], ["O", 0.1428, 0.0837, 0.797], ["O", 0.8905, 0.9034, 0.4758], ["La", 0.8695, 0.6756, 0.8249], ["O", 0.3135, 0.0506, 0.6355], ["O", 0.7398, 0.6222, 0.6948], ["O", 0.8778, 0.3844, 0.463], ["O", 0.8827, 0.0974, 0.7993], ["La", 0.5071, 0.0816, 0.6062], ["La", 0.729, 0.4767, 0.7367], ["La", 0.3594, 0.811, 0.9178], ["O", 0.9906, 0.7295, 0.5894], ["O", 0.7256, 0.7036, 0.8758], ["La", 0.5465, 0.8341, 0.5284], ["Al", 0.8687, 0.9602, 0.5296], ["O", 0.8383, 0.1105, 0.5181], ["La", 0.5637, 0.7807, 0.8378], ["O", 0.7131, 0.6868, 0.6019]]}, "structure_after_r2scan": {"lattice_angstrom": [[11.336, 0.0, 0.0], [0.0, 11.336, 0.0], [0.0, 0.0, 32.012]], "sites_fractional": [["Ga", 0.996, 0.9997, 0.4455], ["Ga", 0.2897, 0.2833, 0.4301], ["Ga", 0.9844, 0.4905, 0.4436], ["Ga", 0.2781, 0.7809, 0.4457], ["Ga", 0.5073, 0.9839, 0.442], ["Ga", 0.7598, 0.2841, 0.4375], ["Ga", 0.4986, 0.4833, 0.4397], ["Ga", 0.7793, 0.7885, 0.4483], ["As", 0.1239, 0.3798, 0.3991], ["As", 0.3861, 0.1198, 0.3986], ["As", 0.1277, 0.8779, 0.4008], ["As", 0.3781, 0.6299, 0.4026], ["As", 0.6274, 0.3836, 0.3911], ["As", 0.8732, 0.1283, 0.4008], ["As", 0.6374, 0.8741, 0.3971], ["As", 0.8776, 0.6353, 0.4013], ["Ga", 0.9991, 0.2472, 0.3548], ["Ga", 0.2486, 0.9999, 0.3547], ["Ga", 0.0048, 0.7524, 0.3552], ["Ga", 0.2538, 0.5074, 0.3551], ["Ga", 0.5039, 0.2506, 0.3523], ["Ga", 0.7539, 0.0051, 0.3539], ["Ga", 0.5039, 0.7497, 0.3551], ["Ga", 0.7573, 0.5119, 0.3531], ["As", 0.125, 0.125, 0.3099], ["As", 0.375, 0.375, 0.3099], ["As", 0.125, 0.625, 0.3099], ["As", 0.375, 0.875, 0.3099], ["As", 0.625, 0.125, 0.3099], ["As", 0.875, 0.375, 0.3099], ["As", 0.625, 0.625, 0.3099], ["As", 0.875, 0.875, 0.3099], ["Ga", 0.0, 0.0, 0.2656], ["Ga", 0.25, 0.25, 0.2656], ["Ga", 0.0, 0.5, 0.2656], ["Ga", 0.25, 0.75, 0.2656], ["Ga", 0.5, 0.0, 0.2656], ["Ga", 0.75, 0.25, 0.2656], ["Ga", 0.5, 0.5, 0.2656], ["Ga", 0.75, 0.75, 0.2656], ["As", 0.125, 0.375, 0.2213], ["As", 0.375, 0.125, 0.2213], ["As", 0.125, 0.875, 0.2213], ["As", 0.375, 0.625, 0.2213], ["As", 0.625, 0.375, 0.2213], ["As", 0.875, 0.125, 0.2213], ["As", 0.625, 0.875, 0.2213], ["As", 0.875, 0.625, 0.2213], ["Ga", 0.0, 0.25, 0.1771], ["Ga", 0.25, 0.0, 0.1771], ["Ga", 0.0, 0.75, 0.1771], ["Ga", 0.25, 0.5, 0.1771], ["Ga", 0.5, 0.25, 0.1771], ["Ga", 0.75, 0.0, 0.1771], ["Ga", 0.5, 0.75, 0.1771], ["Ga", 0.75, 0.5, 0.1771], ["As", 0.125, 0.125, 0.1328], ["As", 0.375, 0.375, 0.1328], ["As", 0.125, 0.625, 0.1328], ["As", 0.375, 0.875, 0.1328], ["As", 0.625, 0.125, 0.1328], ["As", 0.875, 0.375, 0.1328], ["As", 0.625, 0.625, 0.1328], ["As", 0.875, 0.875, 0.1328], ["Ga", 0.9966, 0.0018, 0.0882], ["Ga", 0.2511, 0.2493, 0.0868], ["Ga", 0.001, 0.4993, 0.0888], ["Ga", 0.2502, 0.7489, 0.0891], ["Ga", 0.4961, 0.0019, 0.0872], ["Ga", 0.7515, 0.2457, 0.0878], ["Ga", 0.5, 0.4962, 0.0884], ["Ga", 0.7497, 0.7499, 0.0895], ["As", 0.1258, 0.3777, 0.0436], ["As", 0.3676, 0.1206, 0.0399], ["As", 0.1216, 0.8737, 0.0458], ["As", 0.3702, 0.6184, 0.0453], ["As", 0.6187, 0.3639, 0.0445], ["As", 0.874, 0.1209, 0.0411], ["As", 0.6294, 0.8763, 0.0454], ["As", 0.8663, 0.6185, 0.0453], ["Ga", 0.9861, 0.2676, 0.0003], ["Ga", 0.2569, 0.9697, 0.9971], ["Ga", 0.0085, 0.7337, 0.0061], ["Ga", 0.227, 0.522, 0.9977], ["Ga", 0.517, 0.2238, 0.9966], ["Ga", 0.728, 0.0135, 0.9967], ["Ga", 0.4885, 0.7592, 0.007], ["Ga", 0.7646, 0.4653, 0.0031], ["O", 0.6499, 0.4497, 0.5679], ["La", 0.3359, 0.8034, 0.6394], ["O", 0.2859, 0.4838, 0.9468], ["O", 0.1047, 0.8525, 0.7601], ["O", 0.4235, 0.6342, 0.874], ["O", 0.4651, 0.9335, 0.8875], ["O", 0.926, 0.0125, 0.7145], ["Al", 0.194, 0.4912, 0.656], ["O", 0.3842, 0.1772, 0.8005], ["Al", 0.6984, 0.1926, 0.683], ["O", 0.7871, 0.1061, 0.6505], ["O", 0.2124, 0.349, 0.6324], ["O", 0.9633, 0.1977, 0.5943], ["O", 0.8886, 0.396, 0.5539], ["O", 0.1016, 0.6156, 0.9794], ["La", 0.3144, 0.8177, 0.7566], ["O", 0.8713, 0.3641, 0.9781], ["O", 0.602, 0.0054, 0.4884], ["O", 0.9378, 0.5637, 0.8994], ["O", 0.4107, 0.9487, 0.7079], ["La", 0.7782, 0.2861, 0.5978], ["O", 0.0668, 0.2159, 0.9546], ["O", 0.3086, 0.601, 0.7755], ["Al", 0.0725, 0.8935, 0.7053], ["O", 0.0908, 0.0836, 0.4807], ["O", 0.6267, 0.1777, 0.5584], ["La", 0.2466, 0.5399, 0.8422], ["O", 0.1199, 0.4028, 0.7973], ["O", 0.909, 0.5107, 0.7656], ["O", 0.6588, 0.2482, 0.4804], ["O", 0.745, 0.8998, 0.5606], ["O", 0.4538, 0.9217, 0.7932], ["O", 0.1918, 0.8386, 0.5856], ["O", 0.861, 0.3359, 0.8232], ["O", 0.0549, 0.528, 0.6744], ["Al", 0.97, 0.3772, 0.7862], ["O", 0.3591, 0.3811, 0.8677], ["La", 0.8978, 0.6486, 0.6498], ["Al", 0.7989, 0.195, 0.8323], ["O", 0.9718, 0.763, 0.7011], ["Al", 0.3967, 0.5532, 0.7329], ["O", 0.2149, 0.7637, 0.4982], ["O", 0.3314, 0.1948, 0.7085], ["O", 0.7081, 0.7258, 0.4934], ["La", 0.511, 0.3441, 0.5267], ["Al", 0.6818, 0.1221, 0.5106], ["O", 0.742, 0.197, 0.7349], ["O", 0.8951, 0.8512, 0.7972], ["La", 0.1322, 0.6365, 0.5438], ["O", 0.2471, 0.5968, 0.6174], ["La", 0.8188, 0.3927, 0.9043], ["O", 0.7579, 0.9405, 0.9463], ["Al", 0.1299, 0.775, 0.8509], ["O", 0.2739, 0.8133, 0.8375], ["La", 0.6402, 0.0538, 0.8984], ["O", 0.4679, 0.6424, 0.5656], ["Al", 0.8829, 0.1358, 0.7456], ["O", 0.9788, 0.2575, 0.7494], ["La", 0.003, 0.237, 0.5254], ["O", 0.6441, 0.1788, 0.8253], ["La", 0.0814, 0.6277, 0.7415], ["O", 0.0545, 0.9081, 0.8543], ["O", 0.0149, 0.5545, 0.4947], ["O", 0.6753, 0.6662, 0.7802], ["O", 0.2011, 0.7982, 0.6894], ["O", 0.6853, 0.9403, 0.7555], ["O", 0.4548, 0.2875, 0.9495], ["Al", 0.0398, 0.8597, 0.5946], ["O", 0.7047, 0.5185, 0.9531], ["La", 0.6419, 0.7696, 0.7171], ["Al", 0.8636, 0.9767, 0.665], ["O", 0.6962, 0.3416, 0.6669], ["O", 0.629, 0.3989, 0.8771], ["O", 0.4125, 0.9679, 0.5505], ["La", 0.7447, 0.7274, 0.9391], ["La", 0.7834, 0.5327, 0.5151], ["O", 0.6976, 0.9252, 0.8457], ["La", 0.4461, 0.3344, 0.6709], ["O", 0.5289, 0.7043, 0.9545], ["O", 0.7746, 0.8528, 0.6536], ["La", 0.5001, 0.4954, 0.9238], ["O", 0.3891, 0.3686, 0.4615], ["Al", 0.7754, 0.9462, 0.7995], ["O", 0.4827, 0.5091, 0.628], ["Al", 0.699, 0.8258, 0.6065], ["La", 0.5112, 0.3379, 0.8234], ["La", 0.259, 0.2807, 0.928], ["O", 0.9547, 0.765, 0.952], ["O", 0.5489, 0.8572, 0.6134], ["O", 0.1552, 0.6948, 0.8974], ["La", 0.5293, 0.0774, 0.7555], ["O", 0.5523, 0.1494, 0.6777], ["La", 0.1092, 0.14, 0.6332], ["Al", 0.0308, 0.9376, 0.799], ["O", 0.2956, 0.4858, 0.6979], ["Al", 0.2782, 0.3081, 0.5841], ["O", 0.2016, 0.9677, 0.9434], ["O", 0.0038, 0.948, 0.5519], ["O", 0.3972, 0.8816, 0.4656], ["Al", 0.3086, 0.051, 0.6894], ["O", 0.1831, 0.1494, 0.8816], ["O", 0.1932, 0.1969, 0.561], ["O", 0.8295, 0.1669, 0.8855], ["Al", 0.0376, 0.6473, 0.9286], ["O", 0.5859, 0.4996, 0.4867], ["O", 0.6248, 0.1214, 0.9743], ["La", 0.2253, 0.9694, 0.5267], ["O", 0.0039, 0.9399, 0.641], ["O", 0.5049, 0.44, 0.7431], ["O", 0.4489, 0.69, 0.7134], ["Al", 0.5913, 0.5721, 0.5948], ["Al", 0.3713, 0.5436, 0.5912], ["O", 0.3747, 0.8617, 0.9888], ["O", 0.3101, 0.4403, 0.556], ["O", 0.1575, 0.0349, 0.7018], ["La", 0.3058, 0.0245, 0.8439], ["La", 0.1936, 0.2213, 0.7636], ["O", 0.4214, 0.2635, 0.5974], ["La", 0.0286, 0.0521, 0.9118], ["O", 0.0707, 0.6648, 0.8185], ["O", 0.1315, 0.0587, 0.7959], ["O", 0.8864, 0.8966, 0.4745], ["La", 0.8527, 0.6585, 0.8229], ["O", 0.3069, 0.0339, 0.6347], ["O", 0.734, 0.6021, 0.6909], ["O", 0.8721, 0.3803, 0.4627], ["O", 0.8628, 0.0823, 0.7986], ["La", 0.5023, 0.0655, 0.6055], ["La", 0.7196, 0.4556, 0.7331], ["La", 0.3462, 0.7927, 0.9199], ["O", 0.9845, 0.7164, 0.587], ["O", 0.7088, 0.6839, 0.8735], ["La", 0.5397, 0.8202, 0.5269], ["Al", 0.8638, 0.9503, 0.5287], ["O", 0.8336, 0.1011, 0.5177], ["La", 0.5498, 0.7719, 0.8359], ["O", 0.7079, 0.671, 0.5981]]}, "definitions": "The barrier for holes is the channel's valence edge less the insulator's, and that for electrons is the insulator's conduction edge less the channel's. By our own rule, the glass's valence edge passes over one filled level for every 20 anions, which in oxides usually puts it 0.2 to 0.7 eV under the highest, and with nitrogen can put it further. Its conduction edge passes over up to as many empty levels that are spread over fewer than ten atoms.", "run_times": ["r²SCAN and HSE06 on the channel's crystal in our DFT code (8 atoms): 46 s on 16 vCPUs (Intel Xeon).", "melt, quench and vibrations of the glass with PET-MAD, 6 runs (100 atoms): 806 to 864 s each on 4 vCPUs (Intel Xeon).", "r²SCAN relaxation of the glass in our DFT code, 6 runs (100 atoms): 93 to 363 s each on 16 vCPUs (AMD EPYC, Intel Xeon).", "levels of the glass in our DFT code, once with HSE06 and twice with dielectric-dependent PBE0, 6 runs (100 atoms): 216 to 385 s each on 16 vCPUs (AMD EPYC).", "melt and quench of the insulator on the channel with PET-MAD, 10 runs (225 atoms): 512 to 1,559 s each on 16 vCPUs (AMD EPYC, Intel Xeon).", "r²SCAN relaxation of the stack in our DFT code, 10 runs (225 atoms): 307 to 963 s each on 16 vCPUs (AMD EPYC, Intel Xeon)."]}